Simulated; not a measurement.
{"formula": "BaNi3P3", "space_group": "Pm-3n", "property": "plasma frequency and Fermi velocity", "method": {"name": "r²SCAN", "program": "The DFT code and BoltzTraP2 26.3.1", "known_error": "In our tests on 28 metals, its plasma frequencies missed the measured ones by 13% in the median and were mostly too high, most of all in the magnets Fe and FeSn, at 1.7 and 2.6 times the measured."}, "notes": ["BoltzTraP2 interpolated the bands from 110 irreducible k-points. The sums over the Fermi surface are at 300 K, without spin–orbit coupling. The plasma frequency is Drude's, unscreened. All electrons are taken to have one mean free path λ, which isn't calculated. Correlations that make electrons heavier are left out."], "values": {"plasma_frequency_eV": 3.92, "rms_fermi_velocity_1e5_m_per_s": 3.92, "resistivity_times_mean_free_path_1e-16_ohm_m2": 14.1}, "structure": {"cell": {"a": 6.238}, "sites": [["Ba", "2a", 0, 0, 0], ["Ni", "6c", 0.25, 0, 0.5], ["P", "6d", 0.25, 0.5, 0]], "relaxed_in": "r²SCAN", "starting_structure": "a calculated one from the Alexandria database"}, "ground_state": {"method": "r²SCAN", "program": "dft", "energy_above_hull_meV_per_atom": 82, "magnetic_order": "none"}, "notes_on_the_results": {"notes": ["On their own k-mesh, these sums have 0.66 states per eV and atom at the Fermi level."]}, "run_times": {"this_property": ["r²SCAN single point with band energies, 2 runs (14 atoms, 256 k-points): 22 s (bands at 28 k-points) and 35 s (bands at 44 k-points) on 4 vCPUs (Intel Xeon).", "r²SCAN single point with band energies, 3 runs (14 atoms, 256 k-points): from 14 s (bands at 110 k-points) to 49 s (bands at 320 k-points) on 16 vCPUs (Intel Xeon), summing to 82 s.", "BoltzTraP2, band interpolation and Boltzmann transport, 3 runs (14 atoms): from 4 s (10 bands, 28 irreducible k-points) to 7 s (12 bands, 110 irreducible k-points) on 4 vCPUs (Intel Xeon), summing to 17 s.", "Together these used 27 vCPU-minutes."]}}